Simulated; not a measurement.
{"formula": "CsRuCl6", "space_group": "R-3m", "property": "Bader charges", "method": {"name": "r²SCAN+rVV10, with Bader's analysis of the density", "program": "our DFT code", "known_error": "In our tests on over 100 crystals, our DFT code's and VASP's mean charges of an element differed by 0.01 e in the median, and by about 0.3 e at most, in perchlorates, where our DFT code's match a calculation with all the electrons."}, "notes": ["A Bader charge is not an oxidation state: in a salt it's usually smaller, and in an alloy it also counts how the atoms share the space.", "Our own script averages the atoms' charges, and gives any maximum of the density on a bond between two like atoms of a non-metal or metalloid to those atoms.", "The remaining notes are on the crystal's structure and ground state.", "Without a U, the gap in r²SCAN+rVV10 of a compound with moments on an open d shell can be several times too narrow.", "r²SCAN+rVV10 can choose the wrong magnetic order, or give one to a crystal that really has none."], "caution": "The crystal's structure or ground state is in some doubt; see the notes after the results.", "values": {"mean_charges_e": {"Cs": 0.89, "Ru": 1.59, "Cl": -0.41}, "mean_basin_volumes_Å3": {"Cs": 34.6, "Ru": 11.8, "Cl": 29.6}}, "structure": {"cell": {"a": 9.479, "c": 8.641}, "sites": [["Cs", "3a", 0, 0, 0], ["Ru", "3b", 0, 0, 0.5], ["Cl", "18h", 0.1145, 0.8855, 0.6543]], "relaxed_in": "r²SCAN+rVV10", "starting_structure": "a calculated one, made by putting other elements into a structure from the Materials Project or the Crystallography Open Database and relaxing it with the learned potential PET-OMat"}, "ground_state": {"method": "r²SCAN+rVV10", "program": "our DFT code", "energy_above_hull_meV_per_atom": 9, "magnetic_order": "antiferromagnetic"}, "notes_on_the_results": {"notes": ["The remaining notes are on the crystal's structure and ground state.", "The ground state leaves out spin–orbit coupling, which is strong on Ru, and can change or remove the moments, and with them the order and any gap."]}, "run_times": {"this_property": ["Our DFT code, r²SCAN+rVV10 single point with Bader charges (16 atoms, 80 k-points, spin-polarised): 18 s on 16 vCPUs (Intel Xeon)."]}}